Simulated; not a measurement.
{"title": "Selective deposition: binding and first reactions of RuCp₂ [bis(cyclopentadienyl)ruthenium] on bare NiAl(110)", "notation": "A star marks what is bound to the surface. Cp is cyclopentadienyl.", "series": [{"series": "Selective deposition: RuCp₂ [bis(cyclopentadienyl)ruthenium] on each surface", "what_changes": "the surface"}, {"series": "Selective deposition: each precursor on bare NiAl(110)", "what_changes": "the precursor"}], "method": {"slab": "The slab was cut from the bulk crystal, with 4 atomic layers. The lowest 2 are held at the bulk's places. For this record DFT relaxed all but the 32 held atoms of the slab's 64 (Al₃₂Ni₃₂), in a periodic cell of 11.43 by 9.90 Å at 125° (0.92 nm²) that is 27.5 Å high.", "dft": "Plane-wave PAW DFT, with a cutoff of 510 eV (around which the plane waves fade out), a 3×3 mesh of k-points centred on Γ, Gaussian smearing of 0.2 eV and a dipole correction. Each gas is one molecule in a box, at the same cutoff. Structures were converged on r²SCAN+rVV10's own forces, to 0.03 eV/Å unless a doubt says otherwise, by our optimiser, in which a learned potential only chooses the next point. Each energy is then a single point with a search for lower electronic states, magnetic ones included. The values in optB88-vdW, rev-vdW-DF2 and RPBE are such single points on r²SCAN+rVV10's structures, and not those methods' own minima or saddles. RPBE has no dispersion term, so can put a state that dispersion binds, as it does a large adsorbed molecule, far too high.", "search_for_poses": "Poses of the whole molecule were proposed by the learned potential PET-MAD-S 1.6.0 and another learned potential, from 240 starts and by brief heating. DFT relaxed 7 of the lowest. The bound state is the lowest that stayed whole, of those and of the reactions' own starts, and a lower one may exist.", "search_for_reactions": "The sorts of reaction were chosen by rule, from the molecule's groups and the face's sites. Each was searched with the potential PET-MAD (PET-MAD-S 1.6, learned from r²SCAN without spin), with D3(BJ) added, from many docked starts at a few sites of each kind and from the lowest poses, by climbing from half-made bonds and by driving them. DFT followed the likeliest paths of the likeliest sorts, going by their tops and by how firmly their products are held. A product is its own path's, and a lower one may lie at another site. A saddle has a negative curvature in DFT, and was followed down on both sides. No barrier was searched for between the gas, the bound state and a path's own start. A lower path, or another reaction altogether, may exist.", "warnings": "The optimiser's points go through the program's interface for dynamics, which can warn of a trajectory's energy whenever the search jumps to an unrelated structure. A real change of electronic state at a given structure shows against its single point, and is then listed as a doubt.", "states": "All of these are r²SCAN+rVV10's, unless a key names another method. An atom's number is its place in the cell, and a bonded neighbour is any atom within about 1.3 times the sum of the covalent radii, which at a saddle can be a mere contact. Energies count from the surface before the step, with any arriving gas far away. An imaginary wavenumber is from DFT's curvature along a direction that the optimiser's model gave, so its size is a lower limit. Where a molecule has no bound empty level, its LUMO is a state of its box. A d band's centre is taken from 10 eV below the Fermi level to 5 eV above. The dipole is the whole cell's, and is positive where its positive end is on top. Lists of vibrations hold the other atoms still, and so can give a smaller imaginary one. Positions are those of the molecule and the atoms that hold it, with the vacuum along +z."}, "known_errors": ["This method's transition states missed our check against measurements: r²SCAN+rVV10 put 18 of 19, mostly of small molecules on silicon and metals, lower against the gas than experiments do, and was off by 0.38 eV on average (76% of their mean size, or 3.7 decades in a rate at 250 °C), and rev-vdW-DF2 by 0.30 eV (59%). A second check judged r²SCAN+rVV10's mean errors by pass marks that we fixed beforehand. Its measurements are mostly of small molecules, and its desorptions mostly of weakly bound ones, near 200 K. The 55 free-energy barriers to desorption from metals were 22% off, mostly too high, which passes, but is no better than guessing one value for all (rev-vdW-DF2 was 30% off, mostly too low, and misses). Without Au and Ag r²SCAN+rVV10's error is 32%, which would miss. The 31 on bare oxides and graphite were 18% off, which passes (rev-vdW-DF2 was 29% off, and misses). The 20 prefactors of desorption were 1.5 decades off, mostly too high, which only just passes, but is no better than guessing one value for all. The 16 free-energy barriers to a first reaction on metals were 26% off, mostly too low, which misses (rev-vdW-DF2 was 26% off, mostly too low, and misses). The 14 free-energy barriers to a layer's decomposition on metals were 51% off, mostly too high, which misses, and is no better than guessing one value for all (rev-vdW-DF2 was 50% off, and misses). The worst was four times too high, in a perfect layer that left its fragments no free site, and 3 more layers gave no value. The 10 chances that a precursor reacts at a collision were 4.2 decades off, too high in 8, which misses, and is no better than guessing one value for all (rev-vdW-DF2 was 4.0 decades off, too high in 8, and misses). About half of those references are our estimates from the dose that saturates a face, whereas the calculation is for its best site. The 12 chances that H₂ or CH₄ reacts at a collision with a metal were 1.6 decades off, too high in 12, which passes (rev-vdW-DF2 was 1.0 decades off, too high in 10, and passes). The 43 full layers' densities were 27% off, which misses. On metals the outcome was right for 42 of 43 molecules that react on heating, and 18 of 27 that leave whole, which misses. Another 5 of its slowest cases hadn't ended. No rate was checked for a precursor of Mo, Ru or Hf, on a native oxide, or for any precursor on a layer.", "In r²SCAN+rVV10, 39 bound states moved by 0.02 eV on average (1% of the binding), and by 0.2 eV at most. The tops of 34 fastest reactions moved by 0.11 eV (11% of the barrier): four were lower by 0.1 to 0.5 eV, and three were higher, the worst by 0.8 and 1.2 eV. Once a slower reaction's top fell by 0.5 eV, which made it the fastest. Both searches share their potentials and their rules for sites, so they can miss the same path.", "Outside the rates, energies are electronic ones, extrapolated to no smearing, with no zero-point, thermal or entropy terms and no spin–orbit coupling. They hold for this slab and coverage, and the slab's size wasn't varied for this case.", "The face is one ideal slab, without steps, defects or impurities other than any that its description names, and it carries one such molecule in each cell.", "These are calculated steps on ideal slabs, and no forecast of whether or where a film grows, even where the methods agree. A rule that we built on such steps called 22 of 50 published cases of selective deposition rightly (44%), where always saying “no selectivity” gets 25."], "binding": {"value": {"quantity": "adsorption energy, which is negative where it binds. With its sign turned it's the barrier to desorption, if none lies in the way of adsorption", "eV": {"r²SCAN+rVV10": -0.65, "optB88-vdW": -0.72, "rev-vdW-DF2": -0.58, "RPBE": 0.23}, "agreement": "The slab's 3 methods with dispersion agree on the sign, and span 0.14 eV, or 22% of r²SCAN+rVV10's value. RPBE, without dispersion, has the opposite sign to r²SCAN+rVV10."}, "relaxed_poses_above_the_lowest_in_r²SCAN+rVV10_eV": "0.00, 0.07, 0.07, 0.07, 0.07, 0.09, 0.72. These are the relaxations' own energies, before any search for a lower magnetic state.", "held_by": "no bond or hydrogen bond, going by distances", "shortest_distances_Å": {"its H to the face's Ni": 2.72}, "states": {"the surface alone": {"bonded_neighbours_Å": {"Ni49": "Al47 2.38, Al41 2.38, Al57 2.48, Al63 2.48, Al64 2.48, Al62 2.48", "Ni52": "Al42 2.38, Al44 2.38, Al63 2.48, Al58 2.48, Al57 2.48, Al60 2.48"}, "bader_charges_e": {"Ni49": -1.81, "Ni52": -1.81}, "work_function_eV": 4.87, "d_band_centres_from_the_fermi_level_eV": {"Ni49": -1.75, "Ni52": -1.75}, "dipole_e_Å": 0.08}, "the free molecule": {"bonded_neighbours_Å": {"Ru65": "10 C at 2.18 to 2.18", "H72": "C67 1.08", "H85": "C80 1.08"}, "bader_charges_e": {"Ru65": 0.66, "H72": 0.04, "H85": 0.04}, "homo_lumo_gap_eV": {"r²SCAN+rVV10": 4.29}}, "the bound molecule": {"bonded_neighbours_Å": {"Ni49": "Al41 2.38, Al47 2.38, Al62 2.48, Al63 2.48, Al64 2.48, Al57 2.49", "Ni52": "Al42 2.38, Al44 2.38, Al58 2.48, Al63 2.48, Al60 2.48, Al57 2.49", "Ru65": "10 C at 2.17 to 2.19", "H72": "C67 1.08", "H85": "C80 1.08"}, "bader_charges_e": {"Ni49": -1.8, "Ni52": -1.8, "Ru65": 0.66, "H72": 0.04, "H85": 0.04, "sum over the atoms from the gas": -0.04}, "work_function_eV": 4.31, "dipole_e_Å": 0.36}}, "vibrations": {"method": "r²SCAN+rVV10, harmonic, with imaginary wavenumbers written as negative", "moving_atoms": "C10H10Ru", "zero_point_energy_less_the_reactants_eV": 0.0, "wavenumbers_per_cm": [3232, 3232, 3223, 3223, 3212, 3211, 3180, 3178, 3170, 3169, 1431, 1430, 1430, 1430, 1383, 1382, 1363, 1363, 1268, 1268, 1122, 1119, 1069, 1065, 1060, 1056, 1018, 1012, 1008, 1001, 903, 902, 893, 891, 853, 849, 848, 846, 828, 823, 819, 819, 815, 812, 605, 601, 599, 591, 449, 449, 388, 388, 377, 327, 149, 148, 62, 57, 48, 34, 26, 14, 11]}, "positions_Å": "Al41 4.29 4.04 10.04; Al42 1.43 8.08 10.04; Al44 4.29 8.08 10.04; Al47 1.43 4.04 10.04; Ni49 2.86 4.04 11.94; Ni52 2.86 8.08 11.94; Al57 4.29 6.06 12.16; Al58 1.43 10.10 12.13; Al60 4.29 10.11 12.13; Al62 1.43 2.02 12.13; Al63 1.43 6.06 12.13; Al64 4.29 2.02 12.13; Ru65 4.22 6.06 16.48; C66 4.95 4.21 15.58; C67 3.52 4.20 15.55; C68 3.05 4.27 16.90; C69 4.19 4.31 17.76; C70 5.37 4.27 16.94; H71 5.61 4.15 14.72; H72 2.91 4.15 14.66; H73 2.02 4.27 17.21; H74 4.17 4.36 18.83; H75 6.39 4.29 17.29; C76 4.95 7.93 15.58; C77 5.36 7.86 16.95; C78 4.18 7.82 17.76; C79 3.05 7.86 16.89; C80 3.52 7.92 15.55; H81 5.60 7.98 14.72; H82 6.38 7.85 17.31; H83 4.16 7.77 18.84; H84 2.01 7.84 17.20; H85 2.91 7.98 14.66"}, "reactions": [{"sort": "scission of one of its C–H bonds", "equation": "RuCp₂ → C₁₀H₉Ru* + H*, by C–H scission", "reacting_bonds": {"where_the_path's_search_began": "at a C bonded to two C, one H and one Ru, with the molecule's H brought to a Ni atom bonded to six Al and four Ni, and its C to an Al atom bonded to six Ni", "bonds_to_break": ["C67–H72"], "pairs_that_the_search_drew_together": ["H72–Ni53", "C67–Al59"]}, "outcome": "One saddle was found on the path. The product has a lower form, which a learned potential found and DFT relaxed, and the way to it wasn't calculated. The reaction energy is that form's.", "values": [{"quantity": "barrier, from the bound molecule to the highest saddle", "eV": {"r²SCAN+rVV10": 0.78, "optB88-vdW": 1.03, "rev-vdW-DF2": 0.89, "RPBE": 1.36}, "agreement": "The slab's 3 methods with dispersion span 0.25 eV, or 32% of r²SCAN+rVV10's value."}, {"quantity": "energy of the highest saddle, from the reactants apart", "eV": {"r²SCAN+rVV10": 0.13, "optB88-vdW": 0.31, "rev-vdW-DF2": 0.3, "RPBE": 1.59}, "agreement": "The slab's 3 methods with dispersion agree on the sign, and span 0.18 eV, or 138% of r²SCAN+rVV10's value. RPBE, without dispersion, has the same sign as r²SCAN+rVV10."}, {"quantity": "reaction energy with all the products on the surface, from the reactants apart", "eV": {"r²SCAN+rVV10": -0.63, "optB88-vdW": -0.4, "rev-vdW-DF2": -0.39, "RPBE": 0.94}, "agreement": "The slab's 3 methods with dispersion agree on the sign, and span 0.24 eV, or 38% of r²SCAN+rVV10's value. RPBE, without dispersion, has the opposite sign to r²SCAN+rVV10."}], "states": [{"state": "the path's start", "is": "a minimum", "energy_eV": -0.65, "lengths_Å": {"C67–H72": 1.08, "H72–Ni53": 2.7, "C67–Al59": 4.53}, "bonded_neighbours_Å": {"Ni53": "Al43 2.38, Al45 2.38, Al59 2.48, Al58 2.48, Al61 2.48, Al60 2.49", "Al59": "Ni54 2.48, Ni56 2.48, Ni51 2.48, Ni53 2.48, Ni38 2.56, Ni40 2.56, Al57 2.86, Al61 2.86, Al46 2.91, Al43 2.91", "C67": "H72 1.08, C66 1.43, C68 1.43, Ru65 2.20", "H72": "C67 1.08"}, "bader_charges_e": {"Ni53": -1.79, "Al59": 1.52, "C67": -0.13, "H72": 0.04, "sum over the atoms from the gas": -0.04}, "work_function_eV": 4.31, "dipole_e_Å": 0.37}, {"state": "the saddle", "is": "a saddle", "energy_eV": 0.13, "lengths_Å": {"C67–H72": 1.72, "H72–Ni53": 1.51, "C67–Al59": 2.8}, "imaginary_wavenumber_per_cm": 637, "bonded_neighbours_Å": {"Ni53": "H72 1.51, C67 1.97, Al60 2.51, Al58 2.51, Al59 2.52, Al61 2.52, Al45 2.55, Al43 2.55", "Al59": "Ni54 2.44, Ni56 2.47, Ni40 2.51, Ni38 2.52, Ni53 2.52, Ni51 2.53, Al57 2.85, Al46 2.87, Al43 2.87, Al61 2.90", "C67": "C66 1.45, C68 1.45, Ni53 1.97, Ru65 2.26", "H72": "Ni53 1.51"}, "bader_charges_e": {"Ni53": -1.16, "Al59": 1.62, "C67": -0.36, "H72": -0.16, "sum over the atoms from the gas": -0.41}, "work_function_eV": 3.63, "dipole_e_Å": 0.72}, {"state": "the path's end", "is": "a minimum", "energy_eV": -0.07, "lengths_Å": {"C67–H72": 2.49, "H72–Ni53": 1.56, "C67–Al59": 2.45}, "bonded_neighbours_Å": {"Ni53": "H72 1.56, C67 1.99, Al59 2.50, Al58 2.50, Al60 2.51, Al61 2.51, Al43 2.56, Al45 2.56", "Al59": "C67 2.45, Ni54 2.46, Ni56 2.48, Ni53 2.50, Ni40 2.53, Ni38 2.55, Ni51 2.55, Al61 2.85, Al57 2.88, Al43 2.88, Al46 2.91", "C67": "C68 1.46, C66 1.46, Ni53 1.99, Ru65 2.21, Al59 2.45, Al61 2.52", "H72": "Ni53 1.56, Al60 1.92, Al58 1.94"}, "bader_charges_e": {"Ni53": -0.88, "Al59": 1.74, "C67": -0.57, "H72": -0.62, "sum over the atoms from the gas": -1.17}, "work_function_eV": 3.74, "dipole_e_Å": 0.66, "other_bonds_since_the_reactants": "Ni53–C67, Al58–H72, Al60–H72 and Al61–C67 formed"}, {"state": "the settled product", "bonded_neighbours_Å": {"Ni53": "C67 1.93, Al60 2.47, Al58 2.47, Al43 2.49, Al45 2.50, Al61 2.51, Al59 2.52", "Al59": "Ni56 2.46, Ni54 2.47, Ni38 2.52, Ni53 2.52, Ni40 2.52, Ni51 2.55, Al43 2.85, Al57 2.85, Al61 2.87, Al46 2.89", "C67": "C66 1.46, C68 1.46, Ni53 1.93, Ru65 2.24", "H72": "Ni51 1.67, Ni49 1.68, Al64 2.00"}, "bader_charges_e": {"Ni53": -1.31, "Al59": 1.62, "C67": -0.43, "H72": -0.46}, "work_function_eV": 3.72, "dipole_e_Å": 0.67}], "vibrations_at_its_top": {"method": "r²SCAN+rVV10, harmonic, with imaginary wavenumbers written as negative", "moving_atoms": "C10H10Ru", "zero_point_energy_less_the_reactants_eV": -0.19, "wavenumbers_per_cm": [3232, 3224, 3224, 3213, 3210, 3206, 3178, 3175, 3157, 1598, 1435, 1431, 1412, 1396, 1374, 1372, 1348, 1290, 1271, 1180, 1121, 1110, 1072, 1064, 1062, 1034, 1019, 1013, 1008, 921, 904, 891, 877, 855, 851, 847, 845, 836, 824, 821, 819, 818, 611, 608, 586, 584, 447, 447, 399, 397, 380, 329, 307, 211, 204, 146, 139, 67, 28, 25, 23, 19, -640]}, "positions_Å": {"the saddle": "Ni53 -2.86 4.03 12.19; Al59 -4.31 6.09 12.09; Ru65 -2.80 3.34 15.84; C66 -4.01 4.90 14.90; C67 -2.86 4.70 14.04; C68 -1.70 4.95 14.87; C69 -2.14 5.38 16.16; C70 -3.56 5.35 16.18; H71 -5.04 4.74 14.60; H72 -2.83 3.11 13.39; H73 -0.67 4.83 14.56; H74 -1.49 5.67 16.98; H75 -4.20 5.61 17.00; C76 -1.70 1.45 16.03; C77 -3.01 1.16 15.54; C78 -3.96 1.60 16.51; C79 -3.23 2.16 17.61; C80 -1.83 2.06 17.31; H81 -0.78 1.23 15.51; H82 -3.24 0.68 14.60; H83 -5.03 1.53 16.43; H84 -3.66 2.59 18.50; H85 -1.02 2.40 17.94", "the settled product": "Al43 -4.28 4.04 10.08; Al45 -1.44 4.05 10.07; Ni49 -8.52 4.04 11.98; Ni51 -5.85 4.04 11.94; Ni53 -2.85 3.99 12.13; Al58 -4.33 2.01 12.12; Al59 -4.30 6.06 12.09; Al60 -1.38 2.01 12.11; Al61 -1.43 6.05 12.11; Al64 -1.44 10.02 12.11; Ru65 -2.85 3.27 15.71; C66 -3.92 4.94 14.81; C67 -2.79 4.64 13.94; C68 -1.62 4.83 14.80; C69 -2.03 5.25 16.10; C70 -3.46 5.32 16.10; H71 -4.96 4.85 14.53; H72 -7.16 3.76 12.93; H73 -0.60 4.65 14.49; H74 -1.38 5.47 16.93; H75 -4.08 5.60 16.94; C76 -4.01 1.42 15.95; C77 -3.81 2.05 17.22; C78 -2.40 2.09 17.47; C79 -1.73 1.50 16.35; C80 -2.73 1.08 15.42; H81 -4.96 1.23 15.47; H82 -4.58 2.42 17.87; H83 -1.93 2.51 18.34; H84 -0.66 1.38 16.23; H85 -2.54 0.59 14.48"}}, {"sort": "scission of its Ru–C₅H₅ bond", "equation": "RuCp₂ → Ru(C₅H₅)* + C₅H₅*", "reacting_bonds": {"where_the_path's_search_began": "with the molecule's Ru brought to an Al atom bonded to six Ni, and its C to a Ni atom bonded to six Al and four Ni", "bonds_to_break": ["Ru65–C66", "Ru65–C67", "Ru65–C68", "Ru65–C69", "Ru65–C70"], "pairs_that_the_search_drew_together": ["Ru65–Al60", "C66–Ni54"]}, "outcome": "Two saddles were found on the path. The product has a lower form, which a learned potential found and DFT relaxed, and the way to it wasn't calculated. The reaction energy is that form's.", "doubts": ["Some of these results are doubtful; see the notes after them."], "values": [{"quantity": "barrier, from the bound molecule to the highest saddle", "eV": {"r²SCAN+rVV10": 1.58, "optB88-vdW": 1.71, "rev-vdW-DF2": 1.61, "RPBE": 2.36}, "agreement": "The slab's 3 methods with dispersion span 0.13 eV, or 8% of r²SCAN+rVV10's value."}, {"quantity": "energy of the highest saddle, from the reactants apart", "eV": {"r²SCAN+rVV10": 0.93, "optB88-vdW": 1.0, "rev-vdW-DF2": 1.03, "RPBE": 2.59}, "agreement": "The slab's 3 methods with dispersion agree on the sign, and span 0.10 eV, or 11% of r²SCAN+rVV10's value. RPBE, without dispersion, has the same sign as r²SCAN+rVV10."}, {"quantity": "reaction energy with all the products on the surface, from the reactants apart", "eV": {"r²SCAN+rVV10": -0.86, "optB88-vdW": -0.53, "rev-vdW-DF2": -0.55, "RPBE": 1.34}, "agreement": "The slab's 3 methods with dispersion agree on the sign, and span 0.33 eV, or 38% of r²SCAN+rVV10's value. RPBE, without dispersion, has the opposite sign to r²SCAN+rVV10."}], "notes": ["Where two minima follow each other on the path, the saddle between them wasn't located. They can differ in conformation or in bonding."], "states": [{"state": "saddle 2", "is": "a saddle", "energy_eV": 0.93, "lengths_Å": {"Ru65–C66": 2.36, "Ru65–C67": 2.1, "Ru65–C68": 2.33, "Ru65–C69": 2.82, "Ru65–C70": 3.05, "Ru65–Al60": 2.97, "C66–Ni54": 3.1}, "imaginary_wavenumber_per_cm": 58, "bonded_neighbours_Å": {"Ni54": "C70 2.01, Al44 2.45, Al46 2.46, Al62 2.49, Al60 2.50, Al59 2.51, Al57 2.52", "Al60": "Ni55 2.45, Ni53 2.48, Ni54 2.50, Ni52 2.55, Ni37 2.65, Ni39 2.66, Al62 2.87, Al58 2.89, Al45 3.02, Al44 3.03, Ru65 2.97", "Ru65": "8 C at 2.10 to 2.36, Al60 2.97", "C66": "H71 1.08, C67 1.42, C70 1.50, Ru65 2.36", "C67": "H72 1.08, C66 1.42, C68 1.44, Ru65 2.10", "C68": "H73 1.08, C69 1.39, C67 1.44, Ru65 2.33", "C69": "H74 1.08, C68 1.39, C70 1.47", "C70": "H75 1.12, C69 1.47, C66 1.50, Ni54 2.01"}, "bader_charges_e": {"Ni54": -1.38, "Al60": 1.67, "Ru65": 0.52, "C66": -0.25, "C67": -0.11, "C68": -0.1, "C69": -0.14, "C70": -0.29, "sum over the atoms from the gas": -0.35}, "work_function_eV": 2.96, "dipole_e_Å": 1.06}, {"state": "the settled product", "bonded_neighbours_Å": {"Ni54": "C68 2.14, C69 2.16, Al62 2.43, Al46 2.44, Al59 2.49, Al44 2.51, Al60 2.52, Al57 2.63", "Al60": "C67 2.39, C68 2.45, Ni55 2.41, Ni53 2.44, Ni37 2.50, Ni52 2.51, Ni39 2.51, Ni54 2.52, Al44 2.84, Al62 2.90, Al45 2.90, Al58 2.94", "Ru65": "C76 2.18, C77 2.18, C78 2.18, C80 2.20, C79 2.20, Ni55 2.28, Al61 2.58, Al63 2.69", "C66": "H71 1.08, C67 1.44, C70 1.45, Ni52 2.11", "C67": "H72 1.08, C66 1.44, C68 1.49, Ni52 2.16, Al60 2.39", "C68": "H73 1.08, C69 1.43, C67 1.49, Ni54 2.14, Al60 2.45", "C69": "H74 1.08, C68 1.43, C70 1.45, Ni54 2.16", "C70": "H75 1.08, C69 1.45, C66 1.45, Al57 2.15"}, "bader_charges_e": {"Ni54": -1.32, "Al60": 1.86, "Ru65": -0.39, "C66": -0.14, "C67": -0.31, "C68": -0.27, "C69": -0.14, "C70": -0.43}, "work_function_eV": 3.5, "dipole_e_Å": 0.78}], "notes_on_the_results": {"doubts": ["Ru65–C70 parted between intermediate 1 and intermediate 2, where no saddle was located, so the saddles given are those of other parts of the step.", "Intermediate 2 lies 1.07 eV above intermediate 1. No path up to it was converged, so a higher saddle may lie there.", "By intermediate 1, Ni54–C70, Ni54–H75, Al59–H75 and Al60–C70 formed, and C70–H75 parted too. The energies include that.", "Another proposed path, which might be lower, came to nothing in DFT. It reacted in another way first."]}}], "rates": {"about": "Rates are by transition-state theory, from each named method's energies on r²SCAN+rVV10's structures, with a value for each temperature. The spread is the range of the methods' logarithms. rev-vdW-DF2 and optB88-vdW are close kin, so their agreement shows little. Gases are ideal, with their translation, rigid rotation, symmetry number and spin. Calculated vibrations are r²SCAN+rVV10's harmonic ones, of the whole molecule and of the surface's light atoms that it engages. A small imaginary one counts as real, and any under 50 cm⁻¹ is raised to that. Estimated vibrations come from a rule of ours, which turns a gas's rigid motions into soft vibrations and is fitted to calculated ones, so their prefactors are only typical ones. On 919 calculated states, most of them outside that fit, it misses the free energy's thermal part by 12% on average (about 13-fold in a rate at 280 °C), and by far more with bulky ligands, so it's shifted to match a like calculated state where there is one. Every site is taken to cover 0.2 nm², to match the calculated one, to ignore its neighbours and to trap each molecule that strikes it while it's empty. Desorption follows from that by detailed balance. “At once” marks a constant over kT/h, about 10¹³ s⁻¹, where this theory fails and no spread is given. A reaction's rate is how fast an unreacted site is converted for good, if that were its only reaction. A product can fall back until its by-product leaves, or until a further step uses it up, which is assumed to take a second. Only the time that a site spends unreacted is counted, so a rate can exceed that step's. An H atom that splits off an arriving molecule on a metal is assumed not to return. The rate includes the wait for a molecule, so it can't exceed the collisions, and methods that all reach that limit may still differ on the barrier. Tunnelling, other conformers and a weakly bound molecule's free gliding are left out, so the spread isn't the whole error. These are single steps on an ideal face, and not rates of growth.", "celsius": [150, 250, 350, 450], "gas_pressure_Pa": 10, "log10_collisions_with_a_site_per_second": [4.2, 4.2, 4.1, 4.1], "the_whole_molecule": {"vibrations": "calculated", "entropy_of_adsorption_J_per_mol_K_at_250_C_and_1_bar": -154, "desorption": {"log10_prefactor_per_second_at_250_C": 16.0, "arrhenius_activation_energy_eV_at_250_C": {"r²SCAN+rVV10": 0.55, "rev-vdW-DF2": 0.49, "optB88-vdW": 0.62}, "log10_rate_constant_per_second": {"r²SCAN+rVV10": [9.4, 10.7, 11.5, 12.1], "rev-vdW-DF2": [10.2, 11.3, 12.1, 12.6], "optB88-vdW": [8.6, 10.1, 11.0, 11.7], "spread": [1.6, 1.2, 1.1, 0.9]}}, "log10_share_of_sites_taken_if_it_did_not_react": {"r²SCAN+rVV10": [-5.2, -6.5, -7.4, -8.0], "rev-vdW-DF2": [-6.0, -7.2, -7.9, -8.5], "optB88-vdW": [-4.4, -5.9, -6.9, -7.5], "spread": [1.6, 1.3, 1.0, 1.0]}}, "reactions": [{"equation": "RuCp₂ → C₁₀H₉Ru* + H*, by C–H scission", "note": "By r²SCAN+rVV10 at 150 °C its H could return within a second, so its rate holds only if that H is carried off.", "vibrations": "calculated", "over_its_transition_state_from_the_bound_molecule": {"log10_prefactor_per_second_at_250_C": 12.6, "arrhenius_activation_energy_eV_at_250_C": {"r²SCAN+rVV10": 0.64, "rev-vdW-DF2": 0.74, "optB88-vdW": 0.88}, "log10_rate_constant_per_second": {"r²SCAN+rVV10": [5.0, 6.5, 7.5, 8.2], "rev-vdW-DF2": [3.8, 5.5, 6.6, 7.5], "optB88-vdW": [2.1, 4.1, 5.5, 6.5], "spread": [2.9, 2.4, 2.0, 1.7]}}, "log10_reverse_rate_constant_per_second": {"r²SCAN+rVV10": [4.4, 6.1, 7.3, 8.1], "rev-vdW-DF2": [5.1, 6.7, 7.8, 8.6], "optB88-vdW": [5.0, 6.6, 7.7, 8.5], "spread": [0.7, 0.6, 0.5, 0.5]}, "log10_chance_that_a_colliding_molecule_reacts_before_it_leaves": {"r²SCAN+rVV10": [-4.4, -4.2, -4.1, -3.9], "rev-vdW-DF2": [-6.4, -5.9, -5.5, -5.1], "optB88-vdW": [-6.5, -5.9, -5.5, -5.2], "spread": [2.1, 1.7, 1.4, 1.3]}, "log10_rate_per_site_per_second_if_it_were_the_only_reaction": {"r²SCAN+rVV10": [-0.1, 0.0, 0.1, 0.2], "rev-vdW-DF2": [-2.2, -1.7, -1.3, -1.0], "optB88-vdW": [-2.3, -1.8, -1.4, -1.1], "spread": [2.2, 1.8, 1.5, 1.3]}}, {"equation": "RuCp₂ → Ru(C₅H₅)* + C₅H₅*", "note": "By r²SCAN+rVV10 at 450 °C its product mostly falls back, so its rate rests on the assumed further step, and would be higher if that is quicker, as when its parts move apart on the metal or one of them desorbs.", "vibrations": "calculated and estimated", "over_its_transition_state_from_the_bound_molecule": {"log10_prefactor_per_second_at_250_C": 12.6, "log10_rate_constant_per_second": {"r²SCAN+rVV10": [-5.1, -1.7, 0.6, 2.3], "rev-vdW-DF2": [-5.5, -2.0, 0.3, 2.0], "optB88-vdW": [-6.7, -3.0, -0.5, 1.3], "spread": [1.6, 1.3, 1.1, 1.0]}}, "log10_rate_per_site_per_second_if_it_were_the_only_reaction": {"r²SCAN+rVV10": [-10.2, -8.2, -6.8, -6.7], "rev-vdW-DF2": [-11.5, -9.2, -8.3, -8.8], "optB88-vdW": [-11.1, -8.9, -8.4, -8.9], "spread": [1.3, 1.0, 1.6, 2.2]}}]}, "run_times": ["placing of the adsorbate's starts, by geometry alone: 4 s on 4 vCPUs (Intel Xeon).", "relaxations with a learned potential, and not DFT, 2 runs (85 atoms): 1 to 25 s each on one shared H100.", "anneals by molecular dynamics, and relaxations with a learned potential, and not DFT, 3 runs (85 atoms): 63 to 68 s each on one shared H100.", "search for poses with the learned potential PET-MAD-S 1.6.0 and D3 (85 atoms): 1,326 s on 16 vCPUs (AMD EPYC).", "r²SCAN+rVV10 relaxation, with the learned potential PET-MAD choosing the steps, 10 runs (64 to 85 atoms): 59 to 758 s each on 16 vCPUs (AMD EPYC, Intel Xeon).", "r²SCAN+rVV10 single point, with a search for lower electronic states, 13 runs (64 to 85 atoms): 382 to 1,944 s each on 16 vCPUs (AMD EPYC, Intel Xeon).", "r²SCAN+rVV10 relaxation of a molecule in the DFT code, with the learned potential PET-MAD choosing the steps (21 atoms): 41 s on 8 vCPUs (AMD EPYC).", "r²SCAN+rVV10 single point of a molecule in the DFT code, with a search for lower electronic states (21 atoms): 45 s on 8 vCPUs (AMD EPYC).", "search for the step's paths with the learned potential PET-MAD and D3(BJ), 2 runs (85 atoms): 2,221 to 5,774 s each on 16 vCPUs (AMD EPYC).", "r²SCAN+rVV10 search for saddles and their ends in the DFT code, with the learned potential PET-MAD choosing the steps, 2 runs (85 atoms): 2,590 to 3,318 s each on 32 vCPUs (AMD EPYC).", "rev-vdW-DF2 single point, with a search for lower electronic states, 4 runs (64 to 85 atoms): 198 to 658 s each on 16 vCPUs (AMD EPYC, Intel Xeon).", "optB88-vdW single point, with a search for lower electronic states, 4 runs (64 to 85 atoms): 169 to 571 s each on 16 vCPUs (AMD EPYC, Intel Xeon).", "RPBE single point, with a search for lower electronic states, 4 runs (64 to 85 atoms): 140 to 657 s each on 16 vCPUs (AMD EPYC, Intel Xeon).", "rev-vdW-DF2 single point of a molecule in the DFT code, with a search for lower electronic states (21 atoms): 24 s on 8 vCPUs (AMD EPYC).", "optB88-vdW single point of a molecule in the DFT code, with a search for lower electronic states (21 atoms): 22 s on 8 vCPUs (AMD EPYC).", "RPBE single point of a molecule in the DFT code, with a search for lower electronic states (21 atoms): 13 s on 8 vCPUs (AMD EPYC).", "rev-vdW-DF2 single points on 4 structures in the DFT code, with a search for lower electronic states (85 atoms): 2,834 s on 16 vCPUs (Intel Xeon).", "optB88-vdW single points on 4 structures in the DFT code, with a search for lower electronic states (85 atoms): 1,636 s on 16 vCPUs (Intel Xeon).", "RPBE single points on 4 structures in the DFT code, with a search for lower electronic states (85 atoms): 2,688 s on 16 vCPUs (Intel Xeon).", "rev-vdW-DF2 single points on 3 structures in the DFT code, with a search for lower electronic states (85 atoms): 1,862 s on 16 vCPUs (Intel Xeon).", "optB88-vdW single points on 3 structures in the DFT code, with a search for lower electronic states (85 atoms): 2,147 s on 16 vCPUs (Intel Xeon).", "RPBE single points on 3 structures in the DFT code, with a search for lower electronic states (85 atoms): 1,111 s on 16 vCPUs (Intel Xeon).", "r²SCAN+rVV10 force constants by finite differences in the DFT code, 6 runs (85 atoms): 3,624 to 5,878 s each on 16 vCPUs (AMD EPYC, Intel Xeon).", "r²SCAN+rVV10 force constants by finite differences in the DFT code (21 atoms): 1,027 s on 8 vCPUs (AMD EPYC)."]}